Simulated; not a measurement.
{"reaction": "[Hg(SO₄)(H₂O)₅] + SO₄²⁻ ⇌ [Hg(SO₄)₂(H₂O)₄]²⁻ + H₂O", "what": "Binding of SO₄²⁻, to give Hg(II) with 2 × sulfate, at a net charge of −2", "ligand": {"name": "sulfate", "as_a_neutral_molecule": "H₂SO₄", "SMILES_without_its_movable_protons,_and_with_its_donors_numbered": "[O-:1]S([O-:2])(=[O:3])=[O:4]"}, "about": "An equilibrium in water at 25 °C and infinite dilution, of the sort that decides what wet etches, cleans and polishes dissolve and keep in solution. A complex here has one central atom, and is given in its lowest form found, with whatever number of bound waters that has. Ions and ligands are crossed to fill series, so many of these species would really precipitate, polymerise or react further, or form too slowly to be seen, and none of that is considered.", "series": ["Binding of SO₄²⁻, to give M(II) with 2 × sulfate, at a net charge of −2", "Binding of L, with a charge of −2, to give Hg(II) with 2 × L, at a net charge of −2", "Binding of SO₄²⁻, to give Hg(II) with n × sulfate, at a net charge of +2 − 2n"], "method": {"solvent": "There are two models of the water, both inside a continuum. The fuller one gives each solute 12 explicit outer waters, beyond any that are bound to its centre. The other has no outer waters. The continuum has no hydrogen bonds, and hydrates small or highly charged ions too weakly, so without outer waters a reaction that neutralises charge is often too favourable by many powers of ten.", "structures": "The learned potential OrbMol-v2, with a cheap continuum and corrections from DFT, searched the number of bound waters, the donors, the protons' places, the shape and the conformation. The lowest forms were then relaxed in B3LYP-D4 by PySCF, in C-PCM water with SMD's radii, with def2-SVP on H to F, def2-TZVP on heavier atoms (less the main groups' f functions), and diffuse functions on N, chalcogens and halogens. They were ranked by their free energy in ωB97M-V, the main method, less 8 kJ/mol for each bound water, which is our estimate of its gain from outer waters. The lowest was given outer waters, as were any close second and any likely form with one or two more bound waters, which may last only among outer ones. The lowest of those was then taken, by that method and the potential's vibrations, or by DFT's own where those were in doubt. It's used in every method. The model with no outer waters uses the form from which that cluster was begun, which needn't be its own lowest. Except under its clusters, a species is described below as it is with no outer waters.", "outer_waters": "The learned potential searched about 250 arrangements of the outer waters on that form, and B3LYP-D4 relaxed the whole of the likeliest cluster in which the solute keeps its protons and ligands. Its vibrations are from one-sided differences of DFT's forces, less the potential's estimate of their anharmonic error. A solute X has the chemical potential of X(H₂O)₁₂, less that of (H₂O)₁₂ at a twelfth of the liquid's concentration. One minimum so stands for the liquid's many arrangements. Bound waters may come off as it relaxes, which leaves more than 12 outer ones, and those further ones are subtracted at water's own chemical potential. The solute's conformation isn't searched again among the waters, so it may keep an inner hydrogen bond that they would really open. A free ligand, or an ion with only water's ligands, usually has the mean of two or three independent searches. Any CCSD(T) value with outer waters is ωB97M-V's, plus what CCSD(T) changes in the reaction without them, in which each proton is for this counted as H₃O⁺ less H₂O. There is none if a species has another form among the waters.", "free_energies": "All methods share the terms for nuclear motion: a rigid rotor with B3LYP-D4's unscaled harmonic vibrations, from differences of its forces, with Grimme's free-rotor entropy for modes under about 100 cm⁻¹. Small imaginary wavenumbers, which waters' nearly free turns often give, count as real. The terms include the spin's multiplicity and the symmetry number, which for a complex and its clusters is that of its donors on the nearest ideal polyhedron, halved if it's chiral and its ligand isn't. A linear complex has the whole molecule's, if that is larger. Other forms, conformers and orbital degeneracy aren't counted. Solutes are at 1 mol/L, and water is the pure liquid.", "energies": "Final energies are single points by PySCF, in the def2-TZVPD basis with density fitting, in SMD's continuum of water at 25 °C, with SMD18's radii for Br and I and at least 2 Å for each metal. Elements past Kr have def2's scalar-relativistic core potentials, and there is no other relativity, no spin–orbit coupling and no counterpoise correction. The second continuum is C-PCM, with 1.2 times the van der Waals radii (1.32 Å for H, and at least 2.4 Å for metals) and no surface tensions. The values in a vacuum are on the same structures. There most ions with two or more negative charges don't bind their last electrons, which only the basis holds in.", "water": "With outer waters, a water molecule's chemical potential is the step from (H₂O)₁₂ to (H₂O)₁₃, by the means of about 16 searches of each. Without them, it's that of one molecule in the continuum, at 55.34 mol/L.", "properties": "Charges, spins and Wiberg's bond orders are of ωB97M-V's orbitals in SMD, in intrinsic atomic orbitals that are built on the free atoms' Hartree–Fock orbitals. The frontier levels are that calculation's too, where the lowest empty one is often a diffuse state, and the dipole is about the centre of mass.", "tests": "Of 464 species that were searched again with twice the starts, 13 came out over 14 kJ/mol lower with outer waters, which is 2.5 powers of ten in a constant, and 13 as much higher. The largest fall was 25 kJ/mol. Of 925 searches of outer waters on ions that had several, 1 ended over 25 kJ/mol above their middle one, or the lower of two. Such a stray is left out, but wouldn't be noticed in a complex with a ligand, which nearly always has only one. In 189 reactions with no outer waters, ωB97M-V/def2-QZVPPD was 2.9 kJ/mol from the main method on average (4.2% of their free energies' mean size). In 189 reactions with no outer waters, ωB97M-V by Psi4 was 0.9 kJ/mol from the main method on average (1.3% of their free energies' mean size).", "runs": "The runs below include those on rival forms, whose warnings needn't apply to the forms that are used."}, "results": [{"model": "with 12 outer waters", "equation": "[Hg(SO₄)(H₂O)₅] + SO₄²⁻ ⇌ [Hg(SO₄)₂(H₂O)₄]²⁻ + H₂O", "known_error": "Against 553 binding constants that were measured, or follow from measured constants, ωB97M-V's values with 12 outer waters were 2.5 powers of ten off on average (50% of their mean size), with a mean error of +1.8. The other methods' average misses were: PBE0-D3(BJ) 3.3, r²SCAN-D4 2.9, CCSD(T) 2.5 (on 131). Between like-charged cases that differ only in the ion or the ligand, the 2741 changes were off by 67% of their measured mean size, and 92% of the 1754 of a power of ten or more had the right sign. Within one oxidation state, the 2708 changes were off by 67% of their measured mean size, and 92% of the 1736 of a power of ten or more had the right sign. The check of ωB97M-V, whose marks were 2 powers of ten, 50% and 85%, was missed. For the 270 with a ligand that we class, like this one, as binding by one donor, the mean error was +0.3, with a standard deviation of 1.9. For the 9 with this case's charges, the mean error was +1.2, with a standard deviation of 2.5. For the 16 with this ion, the mean error was +0.4, with a standard deviation of 3.3. For the 24 with this ligand, the mean error was +0.9, with a standard deviation of 1.7.", "scatter": "Independent searches of one solute's outer waters scatter by about 6 kJ/mol, which here is a standard deviation of about 1.5 in the value.", "log₁₀ K of binding": {"ωB97M-V": -0.5, "PBE0-D3(BJ)": 1.6, "r²SCAN-D4": -0.3}, "agreement": "The 3 methods differ in sign, and span 2.1. They share the structures and the model of the water, whose errors aren't in that spread."}, {"model": "with no outer waters", "equation": "[Hg(SO₄)(H₂O)₅] + SO₄²⁻ ⇌ [Hg(SO₄)₂(H₂O)₄]²⁻ + H₂O", "known_error": "Against 553 binding constants that were measured, or follow from measured constants, ωB97M-V's values with no outer waters were 9.3 powers of ten off on average (185% of their mean size), with a mean error of +9.3. The other methods' average misses were: PBE0-D3(BJ) 10.0, r²SCAN-D4 10.1, LC-ωPBE-D3(BJ) 10.4, CCSD(T) 9.1 (on 188). Between like-charged cases that differ only in the ion or the ligand, the 2741 changes were off by 121% of their measured mean size, and 93% of the 1754 of a power of ten or more had the right sign. Within one oxidation state, the 2708 changes were off by 120% of their measured mean size, and 93% of the 1736 of a power of ten or more had the right sign. The check of ωB97M-V, whose marks were 2 powers of ten, 50% and 85%, was missed. For the 270 with a ligand that we class, like this one, as binding by one donor, the mean error was +6.9, with a standard deviation of 5.1. For the 9 with this case's charges, the mean error was +9.2, with a standard deviation of 4.6. For the 16 with this ion, the mean error was +5.6, with a standard deviation of 5.1. For the 24 with this ligand, the mean error was +8.6, with a standard deviation of 3.5.", "log₁₀ K of binding": {"ωB97M-V": 7.3, "PBE0-D3(BJ)": 8.2, "r²SCAN-D4": 8.9, "LC-ωPBE-D3(BJ)": 7.2}, "agreement": "The 4 methods agree in sign, and span 1.7, or 23% of ωB97M-V's value. They share the structures and the model of the water, whose errors aren't in that spread.", "in_another_continuum": {"ωB97M-V in C-PCM": 12.7}}], "free_energy's_parts_kJ_per_mol": {"ωB97M-V energy in a vacuum": -511.2, "ωB97M-V SMD solvation": 444.6, "B3LYP-D4 nuclear motion, with spin and symmetry": 25.1, "total with no outer waters": -41.5, "ωB97M-V change to the model with outer waters": 44.2, "total with 12 outer waters": 2.7}, "species": [{"species": "[Hg(SO₄)(H₂O)₅]", "spin": "singlet", "coordination_number": 6, "shape": "octahedral", "opposite_each_other": ["H₂O and H₂O", "H₂O and H₂O", "H₂O and sulfuryl O of SO₄"], "bonds_to_the_centre": [{"donor": "sulfuryl O of SO₄", "B3LYP-D4_lengths_Å": [2.295], "ωB97M-V_bond_orders": [0.18]}, {"donor": "H₂O", "B3LYP-D4_lengths_Å": [2.389, 2.449, 2.449, 2.453, 2.456], "ωB97M-V_bond_orders": [0.13, 0.1, 0.12, 0.1, 0.11]}], "ωB97M-V_charges_e": {"Hg": 1.51, "SO₄": -1.69, "H₂O, on average": 0.04}, "most_positive_proton": {"on": "O", "ωB97M-V_charge_e": 0.435, "B3LYP-D4_bond_length_Å": 0.972}, "ωB97M-V_levels_eV": {"highest filled": -9.899, "lowest empty": -0.151}, "ωB97M-V_dipole_D": 24.57, "ωB97M-V_SMD_solvation_energy_kJ_per_mol": -321.3, "B3LYP-D4_zero_point_energy_kJ_per_mol": 361.0, "symmetry_number": 4, "searched": {"relaxations by the learned potential": 220, "constitutions ranked by DFT": 26, "forms that DFT began to relax": 9}, "other_forms": [{"form": "[Hg(SO₄)(H₂O)₄]", "spin": "singlet", "shape": "trigonal bipyramidal", "donors": {"sulfuryl O of SO₄": 1, "H₂O": 4}, "free_energy_above_it_with_no_outer_waters_kJ_per_mol": {"ωB97M-V": 3.0, "PBE0-D3(BJ)": 0.1, "r²SCAN-D4": 4.6, "LC-ωPBE-D3(BJ)": -1.4}}, {"form": "[Hg(SO₄)(H₂O)₃]", "spin": "singlet", "shape": "seesaw", "donors": {"sulfuryl O of SO₄": 1, "H₂O": 3}, "free_energy_above_it_with_no_outer_waters_kJ_per_mol": {"ωB97M-V": 9.5, "PBE0-D3(BJ)": 4.0, "r²SCAN-D4": 13.0, "LC-ωPBE-D3(BJ)": -0.5}}], "its_clusters_with_outer_waters": [{"hydrogen_bonds_given_to_the_outer_waters": 9, "hydrogen_bonds_taken_from_them": 9, "ωB97M-V_charge_on_them_e": 0.09, "B3LYP-D4_bonds_to_the_centre_Å": {"sulfuryl O of SO₄": [2.249], "H₂O": [2.339, 2.461, 2.499, 2.505, 2.56]}, "ωB97M-V_chemical_potential_less_that_with_no_outer_waters_kJ_per_mol": -12.5}]}, {"species": "SO₄²⁻", "spin": "singlet", "ωB97M-V_most_negative_donor's_charge_e": -1.14, "ωB97M-V_levels_eV": {"highest filled": -9.054, "lowest empty": 1.174}, "ωB97M-V_dipole_D": 0.01, "ωB97M-V_SMD_solvation_energy_kJ_per_mol": -984.4, "B3LYP-D4_zero_point_energy_kJ_per_mol": 39.5, "symmetry_number": 12, "searched": {"relaxations by the learned potential": 176, "constitutions ranked by DFT": 1, "forms that DFT began to relax": 1}, "its_clusters_with_outer_waters": [{"hydrogen_bonds_given_to_the_outer_waters": 0, "hydrogen_bonds_taken_from_them": 10, "ωB97M-V_charge_on_them_e": -0.57, "ωB97M-V_chemical_potential_less_that_with_no_outer_waters_kJ_per_mol": -30.4}, {"hydrogen_bonds_given_to_the_outer_waters": 0, "hydrogen_bonds_taken_from_them": 9, "ωB97M-V_charge_on_them_e": -0.55, "ωB97M-V_chemical_potential_less_that_with_no_outer_waters_kJ_per_mol": -24.2}, {"hydrogen_bonds_given_to_the_outer_waters": 0, "hydrogen_bonds_taken_from_them": 10, "ωB97M-V_charge_on_them_e": -0.57, "ωB97M-V_chemical_potential_less_that_with_no_outer_waters_kJ_per_mol": -30.1}]}, {"species": "[Hg(SO₄)₂(H₂O)₄]²⁻", "spin": "singlet", "coordination_number": 6, "shape": "octahedral", "opposite_each_other": ["H₂O and H₂O", "H₂O and sulfuryl O of SO₄", "H₂O and sulfuryl O of SO₄"], "bonds_to_the_centre": [{"donor": "sulfuryl O of SO₄", "B3LYP-D4_lengths_Å": [2.323, 2.329], "ωB97M-V_bond_orders": [0.16, 0.15]}, {"donor": "H₂O", "B3LYP-D4_lengths_Å": [2.443, 2.452, 2.475, 2.479], "ωB97M-V_bond_orders": [0.12, 0.11, 0.1, 0.1]}], "ωB97M-V_charges_e": {"Hg": 1.49, "SO₄, on average": -1.71, "H₂O, on average": -0.02}, "most_positive_proton": {"on": "O", "ωB97M-V_charge_e": 0.418, "B3LYP-D4_bond_length_Å": 0.97}, "ωB97M-V_levels_eV": {"highest filled": -9.678, "lowest empty": 0.118}, "ωB97M-V_dipole_D": 19.44, "ωB97M-V_SMD_solvation_energy_kJ_per_mol": -830.2, "B3LYP-D4_zero_point_energy_kJ_per_mol": 345.5, "symmetry_number": 2, "searched": {"relaxations by the learned potential": 308, "constitutions ranked by DFT": 32, "forms that DFT began to relax": 9}, "other_forms": [{"form": "[Hg(SO₄)₂(H₂O)₃]²⁻", "spin": "singlet", "shape": "square pyramidal", "donors": {"sulfuryl O of SO₄": 2, "H₂O": 3}, "free_energy_above_it_with_no_outer_waters_kJ_per_mol": {"ωB97M-V": -6.8, "PBE0-D3(BJ)": -12.6, "r²SCAN-D4": -8.5, "LC-ωPBE-D3(BJ)": -14.2}}, {"form": "[Hg(SO₄)₂(H₂O)₂]²⁻", "spin": "singlet", "shape": "seesaw", "donors": {"sulfuryl O of SO₄": 2, "H₂O": 2}, "free_energy_above_it_with_no_outer_waters_kJ_per_mol": {"ωB97M-V": -5.8, "PBE0-D3(BJ)": -14.3, "r²SCAN-D4": -6.8, "LC-ωPBE-D3(BJ)": -18.0}}], "B3LYP-D4_harmonic_wavenumbers_cm⁻¹": "21 24 33 45 51 52 62 78 85 89 92 118 135 183 188 207 217 223 235 237 264 392 393 394 402 440 441 442 443 494 500 518 528 577 578 587 590 598 599 884 889 909 916 922 931 977 987 1043 1045 1123 1124 1583 1586 1586 1587 3201 3214 3248 3250 3796 3797 3801 3802", "B3LYP-D4_atoms_Å": "Hg 0.000 0.000 0.000; O 0.362 -0.055 -2.300; S -0.463 -0.949 -3.205; O -0.013 -0.760 -4.589; O -1.896 -0.570 -3.054; O -0.272 -2.360 -2.769; O 2.181 0.162 0.782; S 2.540 1.080 1.936; O 2.184 2.473 1.553; O 3.978 0.957 2.202; O 1.741 0.669 3.124; O 0.038 -2.473 -0.111; O -0.674 -0.161 2.352; O -0.077 2.475 0.115; O -2.389 0.034 -0.506; H -1.328 0.536 2.522; H -2.799 -0.731 -0.069; H 0.734 2.610 0.677; H -0.105 -2.564 -1.092; H -0.826 2.726 0.678; H -0.775 -2.802 0.302; H -2.340 -0.207 -1.473; H 0.174 0.163 2.766", "forms_compared_with_outer_waters": {"about": "Each is from its own search, and as DFT left it. Their free energies are by ωB97M-V and the learned potential's vibrations, and are unsure by about 10 kJ/mol. ", "forms": [{"form": "[Hg(SO₄)₂(H₂O)₄]²⁻", "spin": "singlet", "shape": "octahedral", "donors": {"sulfuryl O of SO₄": 2, "H₂O": 4}, "free_energy_kJ_per_mol": 0}, {"form": "[Hg(SO₄)₂(H₂O)₃]²⁻", "spin": "singlet", "shape": "square pyramidal", "donors": {"sulfuryl O of SO₄": 2, "H₂O": 3}, "free_energy_kJ_per_mol": 3}]}, "its_clusters_with_outer_waters": [{"hydrogen_bonds_given_to_the_outer_waters": 4, "hydrogen_bonds_taken_from_them": 10, "ωB97M-V_charge_on_them_e": -0.36, "B3LYP-D4_bonds_to_the_centre_Å": {"sulfuryl O of SO₄": [2.351, 2.387], "H₂O": [2.388, 2.427, 2.437, 2.541]}, "ωB97M-V_chemical_potential_less_that_with_no_outer_waters_kJ_per_mol": -5.6}], "the_first_cluster's_B3LYP-D4_atoms_Å": "Hg 0.000 0.000 0.000; O -0.108 0.428 -2.309; S -1.202 -0.166 -3.151; O -1.028 0.261 -4.545; O -2.516 0.282 -2.620; O -1.111 -1.658 -3.044; O 2.348 0.226 0.363; S 2.870 1.004 1.530; O 2.383 2.403 1.451; O 4.344 0.965 1.520; O 2.352 0.371 2.785; O -0.146 -2.321 -0.538; O -0.236 -0.422 2.389; O -0.180 2.368 0.502; O -2.539 -0.007 0.108; H -0.871 0.286 2.633; H -2.718 -0.966 0.260; H 0.703 2.539 0.910; H -0.403 -2.246 -1.487; H -0.829 2.354 1.240; H -0.986 -2.599 -0.097; H -2.702 0.143 -0.853; H 0.649 -0.123 2.706; O 2.286 1.571 5.266; H 2.311 1.099 4.401; H 1.414 1.366 5.637; O 2.391 3.937 3.781; H 2.311 3.209 4.439; H 2.369 3.456 2.923; O -2.147 1.599 2.294; H -2.880 1.979 2.801; H -2.547 1.098 1.547; O -3.353 -3.138 -2.282; H -4.064 -2.494 -2.499; H -2.543 -2.679 -2.599; O 5.434 -1.628 1.939; H 4.682 -1.984 2.459; H 5.146 -0.713 1.743; O 3.046 -2.257 3.345; H 2.760 -1.329 3.186; H 3.171 -2.317 4.304; O 4.985 4.781 3.791; H 4.039 4.484 3.847; H 5.396 4.462 4.609; O 1.139 -0.880 -5.970; H 1.182 -1.721 -5.467; H 0.401 -0.407 -5.531; O 5.904 3.308 1.585; H 5.336 2.511 1.565; H 5.596 3.816 2.369; O -2.719 -2.734 0.300; H -3.061 -2.982 -0.602; H -3.147 -3.323 0.938; O -4.951 -0.958 -2.994; H -4.111 -0.451 -2.905; H -5.526 -0.612 -2.295; O 0.932 -3.100 -4.223; H 0.526 -3.882 -4.625; H 0.186 -2.622 -3.791"}], "run_times": ["a search by a learned potential (OrbMol-v2, with a cheap continuum), with single points and forces by B3LYP-D4 in C-PCM water in PySCF, 2 runs (21 to 23 atoms): 345 to 663 s each on 16 vCPUs (AMD EPYC).", "relaxation of the likeliest forms by B3LYP-D4 in C-PCM water, in PySCF, 2 runs (18 to 21 atoms): 293 to 1,313 s each on 8 vCPUs (AMD EPYC).", "a search by a learned potential (OrbMol-v2, with a cheap continuum), with single points by B3LYP-D4 in C-PCM water in PySCF, 2 runs (3 to 5 atoms): 18 to 42 s each on 8 vCPUs (AMD EPYC).", "relaxation of the likeliest forms by B3LYP-D4 in C-PCM water, in PySCF, 2 runs (3 to 5 atoms): 17 to 28 s each on 4 vCPUs (AMD EPYC).", "vibrations by B3LYP-D4 in C-PCM water, in PySCF, 2 runs (3 to 5 atoms): 5 to 33 s each on 4 vCPUs (AMD EPYC).", "def2-TZVPD single points in PySCF, in four functionals in SMD water, and in ωB97M-V also in C-PCM and a vacuum, 9 runs (3 to 21 atoms): 11 to 926 s each on 4 vCPUs (AMD EPYC, Intel Xeon).", "vibrations by B3LYP-D4 in C-PCM water, in PySCF, 7 runs (15 to 23 atoms): 259 to 1,016 s each on 16 vCPUs (AMD EPYC, Intel Xeon).", "a search of outer waters by a learned potential (OrbMol-v2, with a cheap continuum), 6 runs (41 to 59 atoms): 664 to 1,195 s each on 32 vCPUs (AMD EPYC, Intel Xeon).", "relaxation with outer waters by B3LYP-D4 in C-PCM water, in PySCF, 4 runs (41 to 57 atoms): 546 to 2,414 s each on 16 vCPUs (AMD EPYC, Intel Xeon).", "vibrations with outer waters by B3LYP-D4 in C-PCM water, in PySCF, 10 runs (41 to 59 atoms): 1,433 to 5,693 s each on 32 vCPUs (AMD EPYC, Intel Xeon).", "def2-TZVPD single points in PySCF, in three functionals in SMD water, 3 runs (56 to 59 atoms): 840 to 2,644 s each on 32 vCPUs (AMD EPYC, Intel Xeon).", "def2-TZVPD single points in PySCF, in three functionals in SMD water, 3 runs (41 atoms): 486 to 652 s each on 16 vCPUs (AMD EPYC).", "relaxation of the likeliest forms by B3LYP-D4 in C-PCM water, in PySCF (23 atoms): 791 s on 16 vCPUs (AMD EPYC).", "def2-TZVPD single points in PySCF, in four functionals in SMD water, and in ωB97M-V also in C-PCM and a vacuum, 2 runs (20 to 23 atoms): 528 to 551 s each on 8 vCPUs (AMD EPYC).", "relaxation with outer waters by B3LYP-D4 in C-PCM water, in PySCF, 2 runs (56 to 59 atoms): 2,155 to 4,877 s each on 32 vCPUs (AMD EPYC)."]}